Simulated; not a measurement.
{"film": "amorphous In–Ga oxide (In:Ga = 1:1)", "defect": "one H in an oxygen vacancy", "method": "Plane-wave PAW DFT in VASP 6.6.1, with the potentials In_d, Ga_d_GW, Zn, O and H, at 450 eV, in a periodic amorphous cell of about 72 metal atoms, made self-consistent at the one k-point (¼, ¼, ¼). Each run begins with a rough one in PBEsol, which in a charged cell gives a BRMIX warning, as it starts from neutral atoms. Every run is a single point at a structure that r²SCAN relaxed in our DFT code, in a cell that a learned potential had quenched. A defect's structure is a minimum from a search about one site. It needn't be the lowest there, nor its charge the stable one. The cell has one defect for about 100 O, and a uniform background cancels any charge. Its O are matched to the perfect film's by the least movement, which also names any vacant site, and a distance from the defect is from the nearest of that site and its H. r²SCAN and LAK are meta-GGAs, and HSE06 is a screened hybrid. A shift is a core electron's binding energy, as XPS sees it, less its element's mean in the perfect cell. An initial-state shift has no hole, and is that of the depth of r²SCAN's 1s level, for the metals too. A shift with the hole comes from the cost in total energy of taking an electron from one atom's O 1s, In 3d, Ga 2p or Zn 2p shell and out of the cell, while the valence electrons relax, without spin, and the atoms and the other core electrons are held. That cost less the 1s level's depth is set against its mean over eight O, or two atoms of that metal, drawn at random from the perfect cell, and the difference is added to the initial-state shift. A defect's cell is aligned with the perfect one on the levels of the half of the atoms that lie furthest from the defect. The atoms described are any hydroxyl's O, the nearest metal to any H on metal and, where electrons are trapped, the nearby metal or pair of metals whose spheres gain most s electrons in r²SCAN. Beside an H, those must also match the metals that hold the electrons in our DFT code. If that leaves no O or no metal, the most changed one is added, which is that within 4 Å whose 1s level the defect moves most, up or down. In, Ga and Zn count as bonded to O within 2.65, 2.35 and 2.5 Å, and to H within 2.45, 2.2 and 2.25, and H to O within 1.3.", "film's_making": "The film is modelled by 8 cubic, periodic and stoichiometric cells of 180 atoms, with no surface and no hydrogen of their own. A learned potential cooled each from a melt, at 10 K/ps from 1,900 to 700 K, at no pressure. r²SCAN relaxed the cells to zero pressure, though a cube keeps a shear stress of about 1 GPa, and aged them: it put a vacancy (neutral, and +2) or a proton at each O, or a hydride beside each metal atom, relaxed, undid that and relaxed again, and kept any form that was over 0.04 eV lower with no O–O or metal–metal bond. A wider search can still find lower ones. A sputtered or ALD film isn't made so, and its structure may differ.", "known_errors": "An initial-state shift can have the wrong sign beside a defect: in our first 450 or so defects, r²SCAN's hole added 0.4 to 1.0 eV at a hydroxyl, and took 0.3 to 1.0 eV from a metal with trapped electrons, 0.2 ± 0.1 from a hydride's metal and 0.1 ± 0.2 from an O beside a vacancy. Beside a charged defect that was alone, with no free carriers, the shifts would be roughly 0.2 eV higher for each positive charge and lower for each negative one, which can be 100% of them, and that isn't added. The few drawn atoms leave the zero of the shifts with a hole unsure by about 0.04 eV, or 8% of a shift of 0.5 eV. In five defects' cells, a cutoff of 600 eV or four k-points moved r²SCAN's shifts by at most 0.01 eV, or 2% of their mean size. Between gases, such shifts were within about 5% of those of PySCF with all electrons, though each metal had only two or three gases. No larger cell was tried, and no second code has repeated a film.", "lab_check": "Against hydroxyls' measured O 1s shifts in eight crystalline hydroxides and oxyhydroxides, r²SCAN's were 14% (0.16 eV) off on average, mostly too small, which passes our bar of 25%. LAK's and HSE06's were 12% off. In amorphous InGaZnO₄, ZnGa₂O₄ and ZnAl₂O₄, seven separations of O 1s from a metal's line, less the same in that metal's own oxide, were 92% (0.23 eV) off in r²SCAN, which misses that bar, though the sources themselves scatter by 0.1 to 0.3 eV. The shifts of metal–metal bonds in GaSe and InSe had the right sign and were 33% too small, but are too few for a test. No shift at a vacancy or a hydride was checked.", "series": "XPS shifts: single H atoms in oxygen vacancies in amorphous In–Ga oxide (In:Ga = 1:1)", "cell": {"name": "cell 6, site 79", "atoms_with_no_defect": "In36 Ga36 O108", "side_Å": 13.23, "film's_density_g/cm³": 6.02}, "charge": "+1", "hydrogen_is": "H on metal", "metals_about_the_vacant_site_in_the_perfect_film": "In3Ga", "atoms_within_4_Å_of_the_defect_or_described_below,_by_their_numbers_in_this_cell,_xyz_in_Å": "the vacant site: -0.20 -0.19 0.32; H 179: 0.00 0.00 0.00; In 15: 0.21 -1.29 -1.27; In 8: 1.34 0.89 1.34; O 117: 0.45 -0.52 2.51; Ga 62: -0.29 -2.10 1.80; In 29: -2.13 1.36 -0.33; O 116: -0.99 -2.60 0.07; O 119: -0.65 2.06 -1.63; O 137: 2.25 1.49 -0.49; O 168: -2.79 0.11 1.20; O 129: 0.48 2.77 1.26; O 158: -1.10 -1.05 -2.81; O 165: 1.71 -0.69 -2.79; O 150: -1.86 -1.96 2.70; O 95: 1.67 -2.76 -1.10; In 28: 1.00 3.26 -0.86; O 163: 1.08 -3.29 2.05; In 35: -3.41 -2.02 1.25; O 166: 3.81 -0.93 -0.61", "atoms": [{"line": "O 1s of atom 117", "is": "the most changed O within 4 Å", "neighbours_(and_how_many_O_each_metal_has)": "Ga at 1.88 Å (4 O), In at 2.04 Å (4 O), In at 2.18 Å (5 O)", "from_the_defect_Å": 2.31, "in_the_perfect_film": "Ga at 1.92 Å (5 O), In at 2.08 Å (5 O), In at 2.10 Å (5 O)", "moved_from_there_Å": 0.37, "initial-state_shift_in_r²SCAN_eV": 0.44, "of_which_the_change_from_the_perfect_film_eV": 0.57, "shift_with_the_hole_eV": {"r²SCAN": 0.27, "LAK": 0.27, "HSE06": 0.29}}, {"line": "In 3d of atom 15", "is": "the nearest metal to an H on metal", "neighbours": "O at 2.03, 2.08, 2.22 and 2.22 Å; H at 1.82 Å; nearest metal Ga at 2.92 Å", "from_the_defect_Å": 1.82, "in_the_perfect_film": "O at 2.02, 2.06, 2.09, 2.23 and 2.27 Å; nearest metal Ga at 2.92 Å", "moved_from_there_Å": 0.12, "initial-state_shift_in_r²SCAN_eV": 0.51, "of_which_the_change_from_the_perfect_film_eV": 0.27, "shift_with_the_hole_eV": {"r²SCAN": 0.3, "LAK": 0.3, "HSE06": 0.31}}], "other_atoms_within_4_Å": {"columns": "the atom (and its neighbours), its distance from the defect in Å, its initial-state shift in r²SCAN, and the change in that from the perfect film, in eV", "rows": ["In 8 (4 O and 1 H, was 5 O) 2.10 0.53 0.44", "Ga 62 (4 O, was 5 O) 2.42 0.32 0.27", "In 29 (4 O, was 5 O) 2.55 0.41 0.23", "O 116 (InGa2, was In2Ga2) 2.55 0.66 0.35", "O 119 (In2Ga) 2.71 0.32 0.18", "O 137 (In2Ga) 2.75 0.36 0.17", "O 168 (In2Ga, was In2Ga2) 2.75 0.26 0.11", "O 129 (In2Ga) 3.08 0.16 0.11", "O 158 (In3) 3.19 0.11 -0.08", "O 165 (In3Ga) 3.34 0.37 0.01", "O 150 (In2Ga) 3.39 -0.24 -0.07", "O 95 (In2Ga) 3.41 0.10 0.00", "In 28 (6 O) 3.52 0.03 0.06", "O 163 (In3Ga, was In2Ga) 3.77 0.26 0.29", "In 35 (5 O, was 6 O) 3.82 0.31 0.10", "O 166 (InGa2) 3.97 0.03 -0.01"]}, "initial-state_shifts_in_r²SCAN_of_the_cell's_107_O": {"mean_change_from_the_perfect_film_of_the_12_within_4_Å_eV": 0.14, "greatest_eV": {"here": 1.19, "at_the_same_sites_in_the_perfect_film": 1.14}, "number_over_+0.8_eV": {"here": 1, "at_the_same_sites_in_the_perfect_film": 1}}, "rough_addition_to_the_shifts_beside_the_defect_if_it_were_alone,_with_no_background_or_free_carriers,_as_a_point_charge_in_the_film's_calculated_static_permittivity_eV": 0.2, "mean_seconds_for_one_hole_on_16_vCPUs,_with_the_last_two_starting_from_r²SCAN's_orbitals": {"the start in PBEsol": 286, "r²SCAN": 453, "LAK": 610, "HSE06": 3082}, "run_times": ["r²SCAN ground state, with core levels and field gradients, in VASP, 2 runs (180 atoms): 664 to 701 s each on 16 vCPUs (AMD EPYC).", "single points with a core hole in r²SCAN, then LAK, then HSE06, in VASP, 2 runs (180 atoms): 4,179 to 4,689 s each on 16 vCPUs (AMD EPYC).", "LAK ground state, with core levels and field gradients, in VASP (180 atoms): 1,493 s on 16 vCPUs (AMD EPYC).", "HSE06 ground state, with core levels and field gradients, in VASP (180 atoms): 2,507 s on 16 vCPUs (Intel Xeon)."]}